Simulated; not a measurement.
{"formula": "Y3Co2Ga", "space_group": "P4/mmm", "property": "electric field gradients and quadrupole couplings", "method": {"name": "r²SCAN", "program": "dft", "known_error": "In our tests on 74 crystals, none a known magnet or with a U, 83 quadrupole couplings lay typically 10% from the measured ones, but small ones can be far off, and in four salts with nearly degenerate d orbitals Fe's Mössbauer splittings were mostly 1.6 to 3 times too large."}, "notes": ["The gradients are for atoms at rest. Vzz is the tensor's principal value of largest size. A coupling is the size of eQVzz/h, for the isotope's tabulated quadrupole moment Q (Stone, IAEA, INDC(NDS)-0833, 2021). A site's number counts its element's sites in the structure's order.", "The gradients are those of the magnetic state, whose order, uneven filling of the orbitals or slight distortion can give a site a gradient or an asymmetry that the structure's symmetry forbids. Where it makes a site's atoms differ, the largest is given. An NQR line leaves out the hyperfine field of that order, which would split it.", "The remaining notes are on the crystal's structure and ground state.", "r²SCAN puts the magnetic metals Cr, Fe and Co too low in energy beside many of their compounds, so one that has been made can seem unstable, most of all where that element is among its competing phases.", "r²SCAN can give a metal moments that are too large, or that the real one lacks, and can choose the wrong order."], "caution": "Some of these results are doubtful; see the notes after them.", "values": {"sites": {"Y1": {"Vzz_1e21_V_per_m2": null}, "Y2": {"Vzz_1e21_V_per_m2": 0.62, "asymmetry": 0.0}, "Co": {"Vzz_1e21_V_per_m2": 1.09, "asymmetry": 0.0, "isotope": "59Co", "quadrupole_coupling_size_MHz": 11.1, "highest_NQR_line_MHz": 2.37}, "Ga": {"Vzz_1e21_V_per_m2": -4.05, "asymmetry": 0.0, "Vzz_axis": "along c", "isotope": "69Ga", "quadrupole_coupling_size_MHz": 16.7, "highest_NQR_line_MHz": 8.37}}}, "structure": {"cell": {"a": 3.457, "c": 10.428}, "sites": [["Y", "1a", 0, 0, 0], ["Y", "2g", 0, 0, 0.3196], ["Co", "2h", 0.5, 0.5, 0.1662], ["Ga", "1d", 0.5, 0.5, 0.5]], "relaxed_in": "r²SCAN", "starting_structure": "a guess, made by putting other elements into a known structure and scaling its cell"}, "ground_state": {"method": "r²SCAN", "program": "dft", "energy_above_hull_meV_per_atom": 37, "magnetic_order": "antiferromagnetic"}, "notes_on_the_results": {"notes": ["In 10²¹ V/m², Vzz comes out as +0.17 (asymmetry 0.00) at Y1. That isn't given as a value, since it changes much with the k-points.", "By Löwdin's projections, Ga's p orbital along the axis of Vzz holds 0.93 electrons, and the two across it 0.76 each on average. These counts move charge from anions to cations, so they compare only between sites with like neighbours, and to about 0.03 electron. In our tests an imbalance of under 0.2 electron followed the gradient poorly.", "At Y2 and Co, a coarser mesh of k-points may change the gradient by up to a quarter, or by 0.04 × 10²¹ V/m² where it is small.", "The remaining notes are on the crystal's structure and ground state.", "The crystal's relaxation moved far from the starting structure."]}, "run_times": {"this_property": ["r²SCAN single point with electric field gradients, 2 runs (12 atoms, spin-polarised): 28 s (392 k-points) and 57 s (784 k-points) on 16 vCPUs (AMD EPYC).", "r²SCAN single point (12 atoms, 392 k-points, spin-polarised): 38 s on 16 vCPUs (AMD EPYC).", "Together these used 33 vCPU-minutes."]}}